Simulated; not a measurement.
{"formula": "RbTl4I5", "space_group": "Immm", "property": "electric field gradients and quadrupole couplings", "method": {"name": "r²SCAN+rVV10", "program": "dft", "known_error": "In our tests on 74 crystals, 83 quadrupole couplings of various elements lay typically 10% from the measured ones, and within 25% four times in five, though small ones can be far off."}, "notes": ["The gradients are for atoms at rest. Vzz is the tensor's principal value of largest size. A coupling is the size of eQVzz/h, for the isotope's tabulated quadrupole moment Q (Stone, IAEA, INDC(NDS)-0833, 2021). A site's number counts its element's sites in the structure's order.", "Spin–orbit coupling is left out, which can move the gradients at and beside Tl and I. In our tests it moved some heavy elements' by next to nothing, and Bi's in Bi₂Se₃ by over half.", "We haven't compared a gradient at Tl1 and Tl2 with measurement, so the known error doesn't cover it.", "The remaining notes are on the crystal's structure and ground state.", "Without spin–orbit coupling, the gap in r²SCAN+rVV10 of a halide of Tl or Pb is typically about 10% too narrow.", "With spin–orbit coupling a gap in r²SCAN+rVV10 is usually too narrow, so it needn't be nearer the real one than the gap without."], "caution": "Some of these results are doubtful; see the notes after them.", "values": {"sites": {"Rb": {"Vzz_1e21_V_per_m2": -1.19, "asymmetry": 0.89, "isotope": "87Rb", "quadrupole_coupling_size_MHz": 3.83, "highest_NQR_line_MHz": 2.15}, "Tl1": {"Vzz_1e21_V_per_m2": 1.05, "asymmetry": 0.52}, "Tl2": {"Vzz_1e21_V_per_m2": 0.48, "asymmetry": 0.62}, "I1": {"Vzz_1e21_V_per_m2": -10.3, "asymmetry": 0.01, "Vzz_axis": "along b (towards a neighbouring Rb)", "isotope": "127I", "quadrupole_coupling_size_MHz": 171, "highest_NQR_line_MHz": 51.3}, "I2": {"Vzz_1e21_V_per_m2": 4.93, "asymmetry": 0.22, "Vzz_axis": "along b (towards a neighbouring Tl)", "isotope": "127I", "quadrupole_coupling_size_MHz": 82.0, "highest_NQR_line_MHz": 24.4}, "I3": {"Vzz_1e21_V_per_m2": 0.52, "asymmetry": 0.58, "Vzz_axis": "along a", "isotope": "127I", "quadrupole_coupling_size_MHz": 8.6, "highest_NQR_line_MHz": 2.44}}}, "structure": {"cell": {"a": 4.963, "b": 7.017, "c": 24.852}, "sites": [["Rb", "2a", 0, 0, 0], ["Tl", "4i", 0, 0, 0.2032], ["Tl", "4i", 0, 0, 0.3996], ["I", "2d", 0.5, 0, 0.5], ["I", "4j", 0.5, 0, 0.1053], ["I", "4j", 0.5, 0, 0.3019]], "relaxed_in": "r²SCAN+rVV10", "starting_structure": "a calculated one from the Alexandria database"}, "ground_state": {"method": "r²SCAN+rVV10", "program": "dft", "energy_above_hull_meV_per_atom": 20, "magnetic_order": "none"}, "notes_on_the_results": {"notes": ["By Löwdin's projections, I1's p orbital along the axis of Vzz holds 1.90 electrons, and the two across it 1.76 each on average; I2's p orbital along the axis of Vzz holds 1.75 electrons, and the two across it 1.82 each on average; I3's p orbital along the axis of Vzz holds 1.74 electrons, and the two across it 1.75 each on average. These counts move charge from anions to cations, so they compare only between sites with like neighbours, and to about 0.03 electron. In our tests an imbalance of under 0.2 electron followed the gradient poorly.", "Where the asymmetry is near 1, Vzz's sign and axis say little."]}, "run_times": {"this_property": ["r²SCAN+rVV10 single point with electric field gradients (10 atoms, 96 k-points): 60 s on 4 vCPUs (Intel Xeon).", "r²SCAN+rVV10 single point (10 atoms, 96 k-points): 48 s on 4 vCPUs (Intel Xeon).", "Together these used 7.2 vCPU-minutes."]}}